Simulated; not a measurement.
{"formula": "Ga3AlAs4", "space_group": "P-43m", "property": "Raman spectrum", "method": {"name": "harmonic modes at Γ, from force constants, Born charges and Raman tensors by perturbation theory in r²SCAN, with Placzek's formula for a powder's areas at 532 nm and 300 K, off resonance", "program": "The DFT code, with our own scripts for the modes, their symmetries and their areas", "known_error": "In our tests on 40 insulators, half of 110 measured Raman lines were met within 1.4%, and nine in ten within 7%; the line of largest area was the one that is measured strongest in 8 of 10 crystals (whose spectra we took from memory), and no efficiency was set against a measured one."}, "notes": ["Strongest means of largest area. Widths aren't calculated, and a narrow line may stand taller.", "The remaining notes are on the crystal's structure and ground state.", "The gap in r²SCAN is typically 20 to 30% too narrow, by our tests."], "caution": "Some of these results are doubtful; see the notes after them.", "structure": {"cell": {"a": 5.671}, "sites": [["Ga", "3c", 0, 0.5, 0.5], ["Al", "1a", 0, 0, 0], ["As", "4e", 0.2498, 0.2498, 0.2498]], "relaxed_in": "r²SCAN", "starting_structure": "an ordered model of a disordered alloy, made by putting other elements into a structure from the Materials Project or the Crystallography Open Database and relaxing it with the learned potential PET-OMat"}, "values": {"lines_allowed_by_symmetry": 6, "strongest_line_cm-1": 257, "strongest_line_percent_of_area": 71, "strongest_line_efficiency_1e-9_per_cm_per_sr": 2300, "total_efficiency_1e-9_per_cm_per_sr": 3300, "lines": [{"frequency_cm-1": 95, "symmetry": "T2", "area_percent_of_strongest": 8, "kinetic_energy_and_motion": "As 55%, Ga 31%"}, {"frequency_cm-1": 218, "symmetry": "E", "area_percent_of_strongest": "<1", "kinetic_energy_and_motion": "As 100%"}, {"frequency_cm-1": 225, "symmetry": "A1", "area_percent_of_strongest": 3, "kinetic_energy_and_motion": "As 100%"}, {"frequency_cm-1": 241, "symmetry": "T2", "area_percent_of_strongest": 3, "kinetic_energy_and_motion": "Ga 73%, As 26%; stretches Ga–As"}, {"frequency_cm-1": 257, "symmetry": "T2", "area_percent_of_strongest": 100, "kinetic_energy_and_motion": "Ga 54%, As 45%; stretches Ga–As"}, {"frequency_cm-1": 360, "symmetry": "T2", "area_percent_of_strongest": 26, "kinetic_energy_and_motion": "Al 80%, As 18%; stretches Al–As"}], "optical_modes_by_where_symmetry_allows_them": {"Raman": "A1 + E", "Raman and infrared": "4T2", "neither Raman nor infrared": "2T1"}, "mean_electronic_permittivity": 10.61}, "ground_state": {"method": "r²SCAN", "program": "dft", "energy_above_hull_meV_per_atom": 3, "magnetic_order": "none"}, "notes_on_the_results": {"notes": ["With a least direct gap of only 1.30 eV in r²SCAN, the Raman strengths are rough, and in our test a gap of 1.2 eV gave ZnO the wrong strongest line. They grow fast as a gap narrows, so any error in the gap shows in them, and a laser of 2.33 eV that is near the real gap, or above it, gives other strengths, by resonance.", "Polar modes are given at their transverse frequencies, with only the Raman area that is scattered within about 15 cm⁻¹ of those. Their longitudinal and oblique waves scatter at other frequencies, up to 370 cm⁻¹, and are left out of the lines, the total and the shares.", "A separate calculation of its harmonic spectrum, by frozen waves, found no imaginary mode at its own wavevectors."]}, "run_times": {"this_property": ["r²SCAN DFPT Γ-point phonons, permittivity and Born charges with their ground state (8 atoms, 128 k-points, 432-point k-mesh for the density and further k-points of its own for the field's response): 35 s on 16 vCPUs (AMD EPYC).", "r²SCAN DFPT Raman tensors and χ⁽²⁾ with their ground state (8 atoms, 4×4×4 k-mesh, 10×10×10 k-mesh for the density and further k-points of its own for the field's response): 2.7 min on 16 vCPUs (AMD EPYC).", "Together these used 52 vCPU-minutes."]}}